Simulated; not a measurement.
{"formula": "Ta2FePd", "space_group": "P4/mmm", "property": "magnetic ordering temperature, exchange couplings and magnons", "method": {"name": "r²SCAN linear response, with a classical Monte Carlo", "program": "The DFT code and UppASD 6.0.2"}, "notes": ["The spins are turned slightly, with all the electrons free to relax, and the energy is mapped on E = −Σ J e·e over pairs of unit vectors, so a positive J favours parallel spins.", "The model leaves out anisotropy, which can hold a collinear order against a small gain.", "The Curie–Weiss temperature is much rougher than an ordering temperature, and can have the wrong sign where couplings compete.", "A coupling's neighbours are the number of such pairs that an atom of its first site has, on average.", "The values leave out spin–orbit coupling.", "The remaining notes are on the crystal's structure and ground state.", "r²SCAN puts the magnetic metals Cr, Fe and Co too low in energy beside many of their compounds, so one that has been made can seem unstable, most of all where that element is among its competing phases.", "r²SCAN can give a metal moments that are too large, or that the real one lacks, and can choose the wrong order."], "caution": "Some of these results are doubtful; see the notes after them.", "values": {"curie_temperature_K": null, "mean_field_temperature_K": null, "curie_weiss_temperature_K": 242, "model_keeps_the_order": false, "magnon_bandwidth_meV": null, "mean_spins_with_what_they_induce_μB": {"Fe": 1.3}, "chief_couplings": [{"pair": "Fe–Fe", "distance_Å": 2.88, "neighbours": 4, "J_meV": -1.6}, {"pair": "Fe–Fe", "distance_Å": 4.08, "neighbours": 4, "J_meV": -5.7}, {"pair": "Fe–Fe", "distance_Å": 5.77, "neighbours": 4, "J_meV": 14.8}, {"pair": "Fe–Fe", "distance_Å": 6.45, "neighbours": 8, "J_meV": 1.2}, {"pair": "Fe–Fe", "distance_Å": 7.34, "neighbours": 2, "J_meV": 1.3}, {"pair": "Fe–Fe", "distance_Å": 9.34, "neighbours": 8, "J_meV": 0.8}, {"pair": "Fe–Fe", "distance_Å": 9.77, "neighbours": 16, "J_meV": 0.41}]}, "structure": {"cell": {"a": 2.885, "c": 7.339}, "sites": [["Ta", "2g", 0, 0, 0.2244], ["Fe", "1c", 0.5, 0.5, 0], ["Pd", "1d", 0.5, 0.5, 0.5]], "relaxed_in": "r²SCAN", "starting_structure": "a calculated one from the Alexandria database"}, "ground_state": {"method": "r²SCAN", "program": "dft", "energy_above_hull_meV_per_atom": 120, "magnetic_order": "ferromagnetic", "kind_of_order_is_decided_in_this_method": false}, "notes_on_the_results": {"notes": ["In this calculation it is a metal.", "All of one atom's couplings add up to: Fe +62.7 meV. The model fades them out between 12 and 24 Å, and each sum is of the faded ones, though the chief couplings are given whole.", "Cooled in UppASD, the model ends in a spiral or canted state, 11 meV per spin below this order. That gain is 25.5% of the cooled state's energy. In that state the Fe–Fe pairs at 4.08 Å that are parallel in this order have a mean cosine of −1.00, and the Fe–Fe pairs at 6.45 Å that are parallel in this order have a mean cosine of 0.00.", "In a classical Monte Carlo (UppASD) the cooled state orders at 220 K, against 326 K in mean field. Since that state isn't the collinear order that was calculated, neither of its temperatures is given as a value. Couplings from small turns may not hold so far from the calculated order, so they suggest only that turning some spins would lower it. In one direction its order has next to no stiffness, since its layers or chains are hardly coupled or since couplings cancel, and a lone layer or chain of such spins never quite orders. So the Monte Carlo's figure is only an estimate: the temperature at which the order spreads across the finite sample that was simulated, or across one of its layers. Whether and where the real crystal orders would depend on its anisotropy and on quantum fluctuations, which are left out.", "The response is on a k-mesh of 2,023 points, with a smearing of 0.1 eV.", "A metal's distant couplings converge slowly. In our test on 142 metals of up to 16 atoms, by the force theorem, a k-mesh 1.5 times as fine, with the couplings faded out by 36 Å, changed the mean-field temperature by a median 1%. It changed those stiffnesses and magnon speeds that we would give as values by a median 3%, and one in ten by over 14%, and it reversed the order's stability against small turns in 9 of the metals.", "The remaining notes are on the crystal's structure and ground state.", "The magnetic order is undecided, since the lowest states are too close to rank with confidence."]}, "run_times": {"this_property": ["r²SCAN single point (4 atoms, 256 k-points, spin-polarised, light settings): 8 s on 4 vCPUs (Intel Xeon).", "r²SCAN single point with exchange couplings (4 atoms, 2,023 k-points, spin-polarised): 9.9 min on 4 vCPUs (Intel Xeon).", "UppASD, classical Heisenberg Monte Carlo temperature scan with the model's ground state (1 spin and 477 couplings per cell, supercells of some thousands of spins): 9.2 min on 2 vCPUs (AMD EPYC).", "Together these used 58 vCPU-minutes."]}}